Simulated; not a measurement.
{"formula": "LiCe2HfS5", "space_group": "Cmc2_1", "property": "band gap", "method": {"name": "HSE06, without phonons or spin–orbit coupling", "program": "dft", "known_error": "In our tests HSE06 left no gap in two magnets that are measured to have one of about 1 eV or more."}, "notes": ["The calculation keeps the crystal's symmetry, so it could miss a gap that needs orbitals or charges to order, or atoms to pair.", "The remaining notes are on the crystal's structure and ground state.", "r²SCAN leaves the 4f electron of trivalent Ce at the Fermi level, which can make an insulator a metal. A partly filled 4f shell has several states in r²SCAN, and a calculation can end in one that is up to 0.1 eV per atom above the lowest.", "r²SCAN can give a metal moments that are too large, or that the real one lacks, and can choose the wrong order."], "caution": "The crystal's structure or ground state is in some doubt; see the notes after the results.", "structure": {"cell": {"a": 3.902, "b": 16.454, "c": 11.75}, "sites": [["Li", "4a", 0, 0.0456, 0], ["Ce", "4a", 0, 0.3697, 0.1518], ["Ce", "4a", 0, 0.3912, 0.7668], ["Hf", "4a", 0, 0.3017, 0.4428], ["S", "4a", 0, 0.0045, 0.6814], ["S", "4a", 0, 0.1446, 0.4536], ["S", "4a", 0, 0.1904, 0.0912], ["S", "4a", 0, 0.2146, 0.7953], ["S", "4a", 0, 0.4462, 0.4]], "relaxed_in": "r²SCAN", "starting_structure": "a calculated one from the Alexandria database"}, "values": {"band_gap_eV": 0.0}, "ground_state": {"method": "r²SCAN", "program": "dft", "energy_above_hull_meV_per_atom": 43, "band_gap_eV": 0.0, "band_gap_with_spin_orbit_eV": 0.0, "magnetic_order": "ferromagnetic", "kind_of_order_is_decided_in_this_method": false}, "notes_on_the_results": {"notes": ["Neither spin has a gap at the Fermi level in HSE06.", "The remaining notes are on the crystal's structure and ground state.", "The magnetic order is undecided, since the lowest states are too close to rank with confidence."]}, "run_times": {"this_property": ["HSE06 single point with band energies, 2 runs (18 atoms, 48 k-points, bands at 10 k-points, spin-polarised): 14 to 41 min each on 32 vCPUs (AMD EPYC).", "PBEsol+U single point, 2 runs (18 atoms, 8 k-points, spin-polarised): 16 s to 2.5 min each on 4 vCPUs (AMD EPYC).", "PBEsol+U search for the lowest filling of the orbitals (18 atoms, 8 k-points, spin-polarised, light settings): 41 s on 4 vCPUs (AMD EPYC).", "Together these used 29 vCPU-hours."]}}